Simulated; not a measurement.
{"formula": "C2H5N3S2", "space_group": "P2_1", "property": "relaxed structure and formation energy", "method": {"name": "r²SCAN+rVV10", "program": "dft", "known_error": "On molecular and organic crystals with hydrogen in our tests, none with a Hubbard U, it put 14 formation energies 0.1 eV per atom below their measured enthalpies, and made volumes 5% too small, on average. Its competing phases and elements may have used any of our builds. Put on one zero, their energies agreed within 0.13 meV per atom in nine of ten, but about one magnetic run in fifty ended in another state."}, "notes": ["The hull is built from a list of measured and predicted phases of these elements, in the same method. Most of those were relaxed by a learned potential and then loosely by DFT, which in a few left the potential's cell as it was.", "The formation energy leaves out zero-point energy, which matters with so much hydrogen, and in our tests those of compounds rich in N–H bonds lay 0.06 to 0.19 eV per atom below their measured enthalpies.", "The cohesive energy is relative to free atoms, and not to free molecules.", "An organic compound can lie far above the hull and still keep, since its bonds change only over high barriers.", "The groups are judged by their atoms' distances, and leave out bonds to metals.", "A label such as C1 counts that element's sites, in the structure's order.", "The formation energy is relative to graphite, H₂ molecules, N₂ molecules and orthorhombic S₈.", "In a crystal of molecules, the gap in r²SCAN+rVV10 was typically 35 to 45% narrower than by G₀W₀ in our tests."], "caution": "Some of these results are doubtful; see the notes after them.", "values": {"formation_energy_eV_per_atom": -0.167, "energy_above_hull_meV_per_atom": 71, "cohesive_energy_eV_per_atom": 4.14, "band_gap_eV": 2.39, "gap_is_direct": false, "least_direct_gap_eV": 2.44, "density_g_per_cm3": 1.73, "volume_Å3_per_atom": 10.82, "magnetic_order": "none", "covalent_groups_of_non_metals_per_formula_unit": {"C2H5N3S2": 1}, "dimensions_of_bonding": 0, "is_polar": true, "nearest_neighbours_Å": {"H–N": 1.01, "C–N": 1.32, "C–S": 1.68}, "neighbours": {"C1 and C2": "3 N at 1.32 to 1.37 Å", "C3 and C4": "1 N at 1.38 to 1.39 Å and 2 S at 1.68 to 1.71 Å", "H1 and H9": "1 N at 1.02 Å, facing 1 S at 2.16 to 2.23 Å (N–H···S 134 to 137°)", "H2, H3, H5, H6 and H7": "1 N at 1.01 to 1.02 Å, facing 1 S at 2.54 to 2.67 Å (N–H···S 128 to 157°)", "H4": "1 N at 1.01 Å, facing 1 S at 2.77 Å (N–H···S 130°)", "H8 and H10": "1 N at 1.02 to 1.03 Å, facing 1 S at 2.43 Å (N–H···S 139 to 165°)", "N1, N2, N3 and N4": "2 H at 1.01 to 1.02 Å (116 to 122° apart) and 1 C at 1.32 Å", "N5 and N6": "1 H at 1.02 to 1.03 Å and 2 C at 1.37 to 1.39 Å (C–N–C 131 to 132°)", "S1, S2, S3 and S4": "1 C at 1.68 to 1.71 Å"}, "lowest_mixture_of_other_formulas": [{"formula": "(NH4)2S5", "space_group": "P2_1/c", "share_of_atoms": 0.5, "formation_energy_eV_per_atom": -0.3, "structure_is_from": "the Materials Project"}, {"formula": "C3H6N6", "space_group": "P2_1/c", "share_of_atoms": 0.375, "formation_energy_eV_per_atom": -0.23}, {"formula": "C", "share_of_atoms": 0.092}, {"formula": "N2", "space_group": "P4_2/mnm", "share_of_atoms": 0.033, "formation_energy_eV_per_atom": -0.047, "structure_is_from": "the Materials Project"}], "energy_above_that_mixture_meV_per_atom": 71}, "structure": {"cell": {"a": 4.18, "b": 10.268, "c": 12.103, "beta": 90.96}, "sites": [["C", "2a", 0.0577, 0, 0.1609], ["C", "2a", 0.1072, 0.9869, 0.652], ["C", "2a", 0.3973, 0.0211, 0.3336], ["C", "2a", 0.4441, 0.9554, 0.8235], ["H", "2a", 0.0907, 0.1511, 0.7421], ["H", "2a", 0.0524, 0.8454, 0.0592], ["H", "2a", 0.0529, 0.8255, 0.5557], ["H", "2a", 0.1638, 0.6465, 0.377], ["H", "2a", 0.1528, 0.4622, 0.4908], ["H", "2a", 0.1393, 0.1586, 0.2533], ["H", "2a", 0.2448, 0.6538, 0.8711], ["H", "2a", 0.2528, 0.5318, 0.969], ["H", "2a", 0.3151, 0.8345, 0.1761], ["H", "2a", 0.4017, 0.8368, 0.6888], ["N", "2a", 0.0006, 0.4207, 0.4345], ["N", "2a", -0.0076, 0.606, 0.3281], ["N", "2a", 0.1516, 0.8839, 0.1287], ["N", "2a", 0.1609, 0.566, 0.8962], ["N", "2a", 0.1826, 0.061, 0.2522], ["N", "2a", 0.328, 0.9254, 0.7183], ["S", "2a", 0.3727, 0.0983, 0.886], ["S", "2a", 0.3377, 0.3329, 0.1172], ["S", "2a", 0.4699, 0.3672, 0.656], ["S", "2a", 0.5052, 0.1438, 0.4222]], "relaxed_in": "r²SCAN+rVV10", "before_relaxation": {"source": "a measured one from the Crystallography Open Database", "space_group": "P2_1", "cell": {"a": 4.204, "b": 10.422, "c": 12.491, "beta": 93.9}, "sites": [["C", "2a", 0.0552, 0, 0.1536], ["C", "2a", 0.0959, 0.9761, 0.645], ["C", "2a", 0.3907, 0.017, 0.3283], ["C", "2a", 0.4191, 0.9511, 0.821], ["H", "2a", 0.05, 0.1453, 0.7141], ["H", "2a", 0.071, 0.8628, 0.0534], ["H", "2a", 0.104, 0.8544, 0.5535], ["H", "2a", 0.15, 0.6363, 0.39], ["H", "2a", 0.157, 0.4492, 0.4935], ["H", "2a", 0.169, 0.1393, 0.2306], ["H", "2a", 0.176, 0.639, 0.887], ["H", "2a", 0.207, 0.5433, 0.9619], ["H", "2a", 0.247, 0.852, 0.1648], ["H", "2a", 0.364, 0.8657, 0.6969], ["N", "2a", 0.0006, 0.4087, 0.4412], ["N", "2a", 0.0022, 0.593, 0.3426], ["N", "2a", 0.1349, 0.8841, 0.125], ["N", "2a", 0.1538, 0.5666, 0.9069], ["N", "2a", 0.1821, 0.0594, 0.2427], ["N", "2a", 0.3007, 0.916, 0.7187], ["S", "2a", 0.3562, 0.094, 0.8733], ["S", "2a", 0.3644, 0.3318, 0.1146], ["S", "2a", 0.4864, 0.3653, 0.6615], ["S", "2a", 0.4976, 0.1367, 0.4151]]}}, "measured": ["Measured at an unlisted temperature: a = 4.204 Å, b = 10.422 Å, c = 12.491 Å and β = 93.90° (Gattow et al., Zeitschrift für anorganische und allgemeine Chemie 497, 167, 1983; COD 1534425). The relaxed volume is 4.9% smaller. In the measured cell, the relaxed fractional coordinates put every atom but H within 0.21 Å of its measured place, and every H within 0.42 Å. A measured place of H is often rough, above all where it was found with X-rays, which hardly see H and put it too near the atom that it is bonded to."], "notes_on_the_results": {"notes": ["DFT reaches this structure both by itself and after a learned potential has taken the relaxation's first steps. No distortion of lower symmetry was looked for, except any that an order of spins or orbitals brings, so the crystal may be unstable against one.", "Through their 3 N, C1 and C2 each share a corner with 1 C (C–N–C 131 to 132°). Through their 1 N and 2 S, C3 and C4 each share a corner with 1 C (C–N–C 131 to 132°).", "The strongest bonds, judged by their lengths, form separate C₂H₅N₃S₂ groups, and the shortest contact between those is H–S at 2.43 Å. Between atoms other than H it is N–S at 3.27 Å.", "Learned potentials relaxed some other structures of this formula and put them higher, and DFT didn't calculate them, so one may still be lower.", "The relaxed crystal is itself among the listed phases, one from the Materials Project, and the Materials Project or the COD lists a sample in its space group.", "No moments survive from a start with parallel spins.", "The band gap is indirect, from Γ to a point near k = (0.31, 0, 0.35). The least direct gap lies at a point near k = (0.25, 0, 0.37). Here k is in the reciprocal axes of the conventional cell."]}, "run_times": {"relaxation_and_ground_state": ["The learned potential PET-MAD, first guess at the structure, which DFT may not use (48 atoms): 33 s on 4 vCPUs (AMD EPYC).", "r²SCAN+rVV10 single point, 2 runs (48 atoms, 20 k-points, spin-polarised): 13 to 15 s each on 16 vCPUs (AMD EPYC).", "r²SCAN+rVV10 relaxation, 3 runs (48 atoms): from 23 s (84 k-points, 2 steps) to 33 s (20 k-points, 12 steps) on 16 vCPUs (AMD EPYC), summing to 81 s.", "r²SCAN+rVV10 single point with band energies, 2 runs (48 atoms, 20 k-points): 20 s (bands at 40 k-points) and 24 s (bands at 60 k-points) on 16 vCPUs (AMD EPYC).", "Together these used 43 vCPU-minutes."]}}